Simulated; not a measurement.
{"formula": "Ca4Zn2N", "space_group": "I4_1/amd", "property": "magnetic moments under pressure", "method": {"name": "r²SCAN, from cells of slightly less and more volume with the shape and atoms relaxed, at 0 K", "program": "dft", "known_error": "In our tests of r²SCAN on three strongly magnetic metals, the net moment's fall with pressure was within 12% of the measured one in two of them, but three times too small in YFe₂, and in 29 crystals whose d ln m/d ln V was 1 or more, another meta-GGA found no magnetic order in half, and typically differed by a factor of two in the rest."}, "caution": "The crystal's structure or ground state is in some doubt; see the notes after the results.", "values": {"log_moment_slope_with_log_volume": 0.38, "hydrostatic_bulk_modulus_GPa": 42.6}, "structure": {"origin_choice": 2, "cell": {"a": 4.797, "c": 28.689}, "sites": [["Ca", "8e", 0, 0.25, 0.1247], ["Ca", "8e", 0, 0.25, 0.7929], ["Zn", "8e", 0, 0.25, 0.2809], ["N", "4a", 0, 0.75, 0.125]], "relaxed_in": "r²SCAN", "starting_structure": "a calculated one, made by putting other elements into a structure from the Materials Project or the Crystallography Open Database and relaxing it with the learned potential PET-OMat"}, "ground_state": {"method": "r²SCAN", "program": "dft", "energy_above_hull_meV_per_atom": 43, "magnetic_order": "antiferromagnetic"}, "notes_on_the_results": {"notes": ["With 2% less and more volume (steps of 0.02 in ln V), and the shape and atoms relaxed, in the same magnetic order, the pressure changes by +0.89 and −0.82 GPa, which is a bulk modulus of 42.6 GPa. Each 1% of volume changes a by 0.27% and c by 0.46%.", "The integral of the spin density's size, which is 0.11 μB per atom, changes by −0.66% when squeezed and by +0.85% when stretched, so d ln m/d ln V is 0.38.", "The remaining notes are on the crystal's structure and ground state.", "Only some starts reach its moments, and DFT often gives such a metal moments that the real one lacks, so this one's may not be real.", "In its magnetic order, a distortion shifts atoms by up to 0.02 Å, which is averaged out in the structure that is given."]}, "run_times": {"this_property": ["r²SCAN relaxation in a fixed cell, 9 runs (28 atoms, 192 k-points, spin-polarised): from 2.6 min to 6.8 min (both of those: 5 steps) on 16 vCPUs, summing to 46 min."]}}